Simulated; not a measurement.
{"material": "Bi(0001) on V₂C(111) (ζ-Fe₂N structure)", "family": "metal films on conducting carbides and nitrides", "design": {"metal": "Bi(0001)", "substrate": "V2C(111)"}, "interface": "Bi(0001) on V₂C(111) (ζ-Fe₂N structure)", "metal_structure": "α-arsenic", "model": "A clean film on a clean face, at 0 K. It is strained to a common cell with at least six of its atoms to a layer, and never to a smaller one or a multiple of that, even where the two lattices match, so it usually meets the face at many different sites. The work of adhesion is the work to part them, or twice the metal's surface energy if that is less. The contact angle follows from it by the Young–Dupré equation.", "method": "r²SCAN+rVV10 with PAW at 450 eV, in the DFT code. The learned potential PET-MAD searched for the face's reconstruction and the film's placing, and DFT relaxed the lowest that it found, with the ceramic's lower half held and the film's outer layers rigid. There is no dipole correction. Each material's crystal and surface energy, and an insulator's band edges, were calculated once beforehand, and aren't among this design's timed runs.", "check_against_measurements": {"summary": "The work of adhesion was compared with published wetting, mostly read at second hand (Samsonov 1980, Xiao 1996, Nicholas 1998, Frage 2002, and others). Nearly all is of liquid drops, whose works were divided by 0.78, the median ratio of the liquids' measured tensions to the calculated surface energies. Only six pairs on these crystals were scored, too few for a verdict. Changes between Ag, Cu, Co and Ni on TiN were 0.89 J/m² off, against 1.68 for predicting none. The one change of substrate was 2.7 J/m² off, against a single doubtful angle for Co on ZrN, so the least change is supported only for a change of metal. On TiN and TiC, Ag, Cu, Co and Sn came out 0.5 to 1.2 J/m² too high. Pairs that reacted in the laboratory or were disputed were left out, though some are allowed here, such as Co on TiC. The angle was not scored, and the height is unchecked. Those six are all on the rock salt structure. Two that were found later, Cu on Mo₂C and Ag on Ti₂SnC, were missed by 0.1 and 0.2 J/m². The second was calculated to wet fully, so its value is just twice silver's surface energy. The other structures are unchecked, as are films of Sb, Bi and compounds.", "properties": {"work of adhesion": {"bar": "missed, with an error in a change of 1.30 J/m² where at most 0.45 was allowed, on 4 independent changes where 8 were needed", "least_change_taken_as_resolved": "1.5 J/m²"}}}, "warnings": ["To fit the cell, the film is strained by over 7% in one direction, far more than a thick film would hold. The work to part is that strained film's, while the metal's surface energy, which sets the contact angle and caps the work of adhesion, is the unstrained one.", "There is no spin–orbit coupling, which weakens the bonds of metallic bismuth, and lowers the conduction edge of a compound of lead or bismuth."], "caution": "Some of these results are doubtful; see the notes after them.", "work_of_adhesion_J_per_m2": 0.62, "work_to_part_J_per_m2": 1.81, "work_to_part_before_sides_relax_J_per_m2": 2.81, "work_to_part_by_PET_MAD_J_per_m2": 1.43, "given_back_as_sides_relax_J_per_m2": {"film": 0.75, "ceramic": 0.25}, "contact_angle_degrees": 0, "metal_surface_energy_J_per_m2": 0.31, "ceramic_surface_energy_mean_of_both_faces_J_per_m2": 3.33, "first_layer_above_highest_ceramic_atom_angstrom": 1.35, "first_layer_to_nearest_ceramic_atom": {"Bi–V": {"least_angstrom": 2.78, "mean_angstrom": 2.86, "film_atoms": 8, "film_atoms_near_the_least": 8, "near_means_within_angstrom": 0.35}, "Bi–C": {"least_angstrom": 2.39, "mean_angstrom": 3.01, "film_atoms": 8, "film_atoms_near_the_least": 2, "near_means_within_angstrom": 0.35}}, "in_the_top_angstrom_of_a_cell_of_the_bare_face": "3 V and 2 C", "area_angstrom2": 133.8, "film_principal_strains": [0.0252, -0.0783], "angle_as_laid_between_film_shortest_in_plane_bond_and_face_shortest_repeat_degrees": 21.1, "k_mesh": [4, 2, 1], "crystals": ["V₂C is indexed in Pbcn, with a = 4.503 Å, b = 5.727 Å, c = 4.994 Å, as DFT relaxed it. It started from the Crystallography Open Database's entry 1533881, which PET-MAD relaxed first.", "Bi is indexed in R-3m, with a = 4.521 Å, c = 12.034 Å, as DFT relaxed it. It started from the Crystallography Open Database's entry 9009658, which PET-MAD relaxed first."], "structure_relaxed_by_PET_MAD": {"cell_angstrom": [[-3.016, 6.632, 0.0], [-17.158, -6.632, 0.0], [0.0, 0.0, 31.019]], "elements": ["V", "V", "V", "V", "V", "V", "V", "V", "V", "C", "C", "C", "C", "C", "C", "V", "V", "V", "V", "V", "V", "C", "C", "C", "C", "C", "C", "V", "V", "V", "V", "V", "V", "V", "V", "V", "V", "V", "V", "V", "V", "V", "V", "V", "V", "C", "C", "C", "C", "C", "C", "V", "V", "V", "V", "V", "V", "C", "C", "C", "C", "C", "C", "V", "V", "V", "V", "V", "V", "V", "V", "V", "V", "V", "V", "V", "V", "V", "V", "V", "V", "C", "C", "C", "C", "C", "C", "V", "V", "V", "V", "V", "V", "C", "C", "C", "C", "C", "C", "V", "V", "V", "V", "V", "V", "V", "V", "V", "Bi", "Bi", "Bi", "Bi", "Bi", "Bi", "Bi", "Bi", "Bi", "Bi", "Bi", "Bi", "Bi", "Bi", "Bi", "Bi", "Bi", "Bi", "Bi", "Bi", "Bi", "Bi", "Bi", "Bi", "Bi", "Bi", "Bi", "Bi", "Bi", "Bi", "Bi", "Bi", "Bi", "Bi", "Bi", "Bi", "Bi", "Bi", "Bi", "Bi", "Bi", "Bi", "Bi", "Bi", "Bi", "Bi", "Bi", "Bi"], "positions_angstrom": [[-10.901, 0.775, 5.5], [-4.177, 0.775, 5.5], [-17.626, 0.775, 5.5], [-8.181, 0.414, 6.039], [-1.457, 0.414, 6.039], [-14.906, 0.414, 6.039], [-12.804, -1.429, 6.28], [-6.08, -1.429, 6.28], [-2.371, 5.203, 6.28], [-8.032, -1.559, 6.149], [-4.323, 5.074, 6.149], [-14.756, -1.559, 6.149], [-9.519, 1.931, 6.113], [-2.794, 1.931, 6.113], [-13.228, -4.701, 6.113], [-9.956, -1.666, 6.545], [-6.247, 4.966, 6.545], [-16.68, -1.666, 6.545], [-10.938, 3.2, 6.836], [-4.214, 3.2, 6.836], [-14.647, -3.432, 6.836], [-9.908, -3.612, 6.844], [-6.199, 3.021, 6.844], [-16.632, -3.612, 6.844], [-11.374, -0.273, 6.992], [-4.649, -0.273, 6.992], [-18.098, -0.273, 6.992], [-8.149, 2.971, 7.198], [-1.425, 2.971, 7.198], [-11.858, -3.661, 7.198], [-12.818, 1.109, 7.429], [-6.093, 1.109, 7.429], [-16.526, -5.524, 7.429], [-9.98, 0.838, 7.928], [-3.256, 0.838, 7.928], [-16.705, 0.838, 7.928], [-7.927, -0.921, 8.219], [-4.218, 5.711, 8.219], [-14.652, -0.921, 8.219], [-11.799, -1.198, 8.692], [-5.074, -1.198, 8.692], [-18.523, -1.198, 8.692], [-9.722, -3.101, 8.929], [-6.013, 3.531, 8.929], [-16.447, -3.101, 8.929], [-11.707, -3.174, 9.151], [-7.998, 3.458, 9.151], [-18.432, -3.174, 9.151], [-13.215, 0.142, 9.151], [-6.491, 0.142, 9.151], [-16.924, -6.49, 9.151], [-9.983, 3.301, 9.323], [-3.259, 3.301, 9.323], [-13.692, -3.331, 9.323], [-7.876, 1.535, 9.708], [-1.153, 1.541, 9.721], [-14.604, 1.533, 9.688], [-8.35, -1.972, 9.907], [-4.633, 4.677, 9.888], [-15.068, -1.954, 9.88], [-9.851, 1.357, 9.9], [-3.128, 1.372, 9.879], [-16.588, 1.362, 9.866], [-11.83, 1.272, 10.133], [-5.101, 1.278, 10.063], [-15.554, -5.339, 10.097], [-9.737, -0.618, 10.406], [-3.019, -0.597, 10.368], [-16.472, -0.6, 10.351], [-6.941, -0.871, 10.819], [-3.214, 5.769, 10.816], [-13.646, -0.876, 10.822], [-11.626, -2.609, 11.098], [-7.875, 4.061, 11.079], [-18.34, -2.596, 11.097], [-8.768, -2.911, 11.653], [-5.065, 3.744, 11.613], [-15.508, -2.881, 11.585], [-9.734, 1.846, 11.857], [-3.017, 1.91, 11.836], [-13.47, -4.765, 11.802], [-10.221, -1.571, 12.108], [-6.492, 5.112, 12.091], [-16.935, -1.514, 12.055], [-11.692, 1.778, 12.149], [-5.023, 1.769, 11.989], [-15.437, -4.794, 12.096], [-13.673, 1.605, 12.292], [-6.97, 1.593, 12.264], [-17.388, -4.944, 12.292], [-11.622, -0.168, 12.574], [-4.903, -0.143, 12.573], [-18.377, -0.132, 12.494], [-8.331, 3.015, 12.738], [-1.687, 3.027, 12.817], [-12.156, -3.696, 12.738], [-6.869, -0.292, 12.831], [-3.159, 6.422, 12.821], [-13.557, -0.324, 12.838], [-8.809, -0.508, 13.093], [-2.09, -0.29, 12.824], [-15.496, -0.459, 12.984], [-6.642, -2.222, 13.171], [-3.035, 4.472, 13.208], [-13.471, -2.274, 13.267], [-10.88, -2.596, 13.678], [-6.925, 4.068, 13.685], [-17.54, -2.435, 13.663], [-22.143, -0.798, 15.552], [-20.335, 2.054, 15.497], [-25.637, -0.83, 15.469], [-24.762, 2.287, 14.396], [-28.636, -2.778, 15.171], [-28.86, 1.834, 14.852], [-34.231, -5.511, 14.69], [-32.797, -2.913, 16.099], [-22.956, 2.209, 17.332], [-22.224, 4.843, 15.979], [-28.363, -0.619, 17.311], [-26.903, 3.64, 16.744], [-30.876, -5.23, 15.15], [-31.128, -0.399, 15.553], [-18.477, 0.812, 17.608], [-35.665, -1.702, 15.619], [-21.007, 1.074, 19.895], [-17.354, -1.413, 19.895], [-25.296, -0.584, 19.895], [-21.644, -3.071, 19.895], [-29.586, -2.242, 19.895], [-25.933, -4.729, 19.895], [-33.875, -3.9, 19.895], [-30.223, -6.387, 19.895], [-20.002, -1.137, 21.507], [-19.365, 3.009, 21.507], [-24.291, -2.795, 21.507], [-23.654, 1.35, 21.507], [-28.581, -4.453, 21.507], [-27.944, -0.308, 21.507], [-32.87, -6.111, 21.507], [-32.233, -1.966, 21.507], [-22.649, -0.86, 23.906], [-22.012, 3.285, 23.906], [-26.938, -2.518, 23.906], [-26.302, 1.627, 23.906], [-31.228, -4.176, 23.906], [-30.591, -0.031, 23.906], [-18.36, 0.798, 23.906], [-34.88, -1.689, 23.906], [-21.007, 1.074, 25.519], [-17.354, -1.413, 25.519], [-25.296, -0.584, 25.519], [-21.644, -3.071, 25.519], [-29.586, -2.242, 25.519], [-25.933, -4.729, 25.519], [-33.875, -3.9, 25.519], [-30.223, -6.387, 25.519]]}, "structure_relaxed_by_DFT": {"cell_angstrom": [[-3.016, 6.632, 0.0], [-17.158, -6.632, 0.0], [0.0, 0.0, 31.019]], "elements": ["V", "V", "V", "V", "V", "V", "V", "V", "V", "C", "C", "C", "C", "C", "C", "V", "V", "V", "V", "V", "V", "C", "C", "C", "C", "C", "C", "V", "V", "V", "V", "V", "V", "V", "V", "V", "V", "V", "V", "V", "V", "V", "V", "V", "V", "C", "C", "C", "C", "C", "C", "V", "V", "V", "V", "V", "V", "C", "C", "C", "C", "C", "C", "V", "V", "V", "V", "V", "V", "V", "V", "V", "V", "V", "V", "V", "V", "V", "V", "V", "V", "C", "C", "C", "C", "C", "C", "V", "V", "V", "V", "V", "V", "C", "C", "C", "C", "C", "C", "V", "V", "V", "V", "V", "V", "V", "V", "V", "Bi", "Bi", "Bi", "Bi", "Bi", "Bi", "Bi", "Bi", "Bi", "Bi", "Bi", "Bi", "Bi", "Bi", "Bi", "Bi", "Bi", "Bi", "Bi", "Bi", "Bi", "Bi", "Bi", "Bi", "Bi", "Bi", "Bi", "Bi", "Bi", "Bi", "Bi", "Bi", "Bi", "Bi", "Bi", "Bi", "Bi", "Bi", "Bi", "Bi", "Bi", "Bi", "Bi", "Bi", "Bi", "Bi", "Bi", "Bi"], "positions_angstrom": [[-10.901, 0.775, 5.5], [-4.177, 0.775, 5.5], [-17.626, 0.775, 5.5], [-8.181, 0.414, 6.039], [-1.457, 0.414, 6.039], [-14.906, 0.414, 6.039], [-12.804, -1.429, 6.28], [-6.08, -1.429, 6.28], [-2.371, 5.203, 6.28], [-8.032, -1.559, 6.149], [-4.323, 5.074, 6.149], [-14.756, -1.559, 6.149], [-9.519, 1.931, 6.113], [-2.794, 1.931, 6.113], [-13.228, -4.701, 6.113], [-9.956, -1.666, 6.545], [-6.247, 4.966, 6.545], [-16.68, -1.666, 6.545], [-10.938, 3.2, 6.836], [-4.214, 3.2, 6.836], [-14.647, -3.432, 6.836], [-9.908, -3.612, 6.844], [-6.199, 3.021, 6.844], [-16.632, -3.612, 6.844], [-11.374, -0.273, 6.992], [-4.649, -0.273, 6.992], [-18.098, -0.273, 6.992], [-8.149, 2.971, 7.198], [-1.425, 2.971, 7.198], [-11.858, -3.661, 7.198], [-12.818, 1.109, 7.429], [-6.093, 1.109, 7.429], [-16.526, -5.524, 7.429], [-9.98, 0.838, 7.928], [-3.256, 0.838, 7.928], [-16.705, 0.838, 7.928], [-7.927, -0.921, 8.219], [-4.218, 5.711, 8.219], [-14.652, -0.921, 8.219], [-11.799, -1.198, 8.692], [-5.074, -1.198, 8.692], [-18.523, -1.198, 8.692], [-9.722, -3.101, 8.929], [-6.013, 3.531, 8.929], [-16.447, -3.101, 8.929], [-11.707, -3.174, 9.151], [-7.998, 3.458, 9.151], [-18.432, -3.174, 9.151], [-13.215, 0.142, 9.151], [-6.491, 0.142, 9.151], [-16.924, -6.49, 9.151], [-9.983, 3.301, 9.323], [-3.259, 3.301, 9.323], [-13.692, -3.331, 9.323], [-7.874, 1.532, 9.688], [-1.141, 1.546, 9.709], [-14.596, 1.534, 9.681], [-8.348, -1.958, 9.905], [-4.638, 4.687, 9.878], [-15.063, -1.946, 9.877], [-9.846, 1.369, 9.89], [-3.113, 1.385, 9.867], [-16.576, 1.374, 9.861], [-11.828, 1.287, 10.096], [-5.097, 1.306, 10.011], [-15.552, -5.326, 10.067], [-9.743, -0.606, 10.402], [-3.027, -0.588, 10.348], [-16.464, -0.592, 10.347], [-6.904, -0.896, 10.797], [-3.201, 5.752, 10.799], [-13.629, -0.885, 10.799], [-11.612, -2.588, 11.086], [-7.86, 4.067, 11.075], [-18.328, -2.57, 11.077], [-8.772, -2.919, 11.63], [-5.068, 3.748, 11.585], [-15.51, -2.896, 11.572], [-9.725, 1.861, 11.835], [-3.019, 1.909, 11.807], [-13.467, -4.745, 11.785], [-10.219, -1.574, 12.11], [-6.487, 5.127, 12.085], [-16.93, -1.518, 12.055], [-11.685, 1.774, 12.139], [-5.033, 1.757, 11.939], [-15.434, -4.799, 12.096], [-13.662, 1.599, 12.264], [-6.97, 1.592, 12.234], [-17.392, -4.952, 12.253], [-11.611, -0.152, 12.59], [-4.879, -0.114, 12.582], [-18.374, -0.113, 12.479], [-8.315, 3.028, 12.743], [-1.692, 3.029, 12.794], [-12.132, -3.687, 12.712], [-6.847, -0.281, 12.802], [-3.137, 6.423, 12.798], [-13.542, -0.328, 12.83], [-8.796, -0.492, 13.037], [-2.073, -0.294, 12.818], [-15.502, -0.482, 12.988], [-6.658, -2.22, 13.11], [-3.055, 4.474, 13.124], [-13.457, -2.268, 13.232], [-10.853, -2.639, 13.654], [-6.869, 4.044, 13.678], [-17.535, -2.468, 13.631], [-22.141, -0.854, 15.552], [-20.381, 1.943, 15.344], [-25.538, -0.864, 15.416], [-24.742, 2.244, 14.316], [-28.612, -2.747, 15.184], [-28.865, 1.847, 14.785], [-34.248, -5.37, 14.586], [-32.709, -2.904, 16.053], [-23.089, 2.019, 17.144], [-22.21, 4.738, 15.977], [-28.179, -0.492, 17.3], [-26.84, 3.485, 16.72], [-30.819, -5.311, 15.072], [-31.011, -0.4, 15.504], [-18.446, 0.818, 17.436], [-35.661, -1.717, 15.546], [-20.999, 1.06, 19.712], [-17.346, -1.427, 19.712], [-25.288, -0.598, 19.712], [-21.636, -3.085, 19.712], [-29.578, -2.256, 19.712], [-25.925, -4.743, 19.712], [-33.867, -3.914, 19.712], [-30.214, -6.401, 19.712], [-19.994, -1.15, 21.325], [-19.356, 2.995, 21.325], [-24.283, -2.808, 21.325], [-23.646, 1.337, 21.325], [-28.572, -4.466, 21.325], [-27.935, -0.321, 21.325], [-32.862, -6.124, 21.325], [-32.225, -1.979, 21.325], [-22.641, -0.874, 23.723], [-22.004, 3.271, 23.723], [-26.93, -2.532, 23.723], [-26.293, 1.613, 23.723], [-31.22, -4.19, 23.723], [-30.583, -0.045, 23.723], [-18.351, 0.784, 23.723], [-34.872, -1.703, 23.723], [-20.999, 1.06, 25.336], [-17.346, -1.427, 25.336], [-25.288, -0.598, 25.336], [-21.636, -3.085, 25.336], [-29.578, -2.256, 25.336], [-25.925, -4.743, 25.336], [-33.867, -3.914, 25.336], [-30.214, -6.401, 25.336]]}, "work_of_adhesion_is_capped": "The calculated work to part is larger than the metal's own work of cohesion, so the work of adhesion is the latter. The work to part is the interface's, and a margin of under about 0.1 J/m² doesn't settle which would break first.", "notes_on_the_results": {"known_limit": "The work to part is the strained film's, while the metal's surface energy is the unstrained one. The contact angle, the cap on the work of adhesion and any interface energy therefore mix the two, and may be biased where the strain changes the film's area by over 5%, as it does in this cell. The size of that bias wasn't calculated. ", "warnings": ["The first layer's atoms have moved sideways against one another by 1.4 Å in rms, so that layer has turned or rearranged under the rest of the film, and the results are for that structure. In PET-MAD this placing takes 1.43 J/m² to part, against a median of 1.24 for all 16.", "Relaxed from where they part, the two sides would give 2.13 J/m². The work to part is less, since a side lies lower when it's relaxed as it was first made.", "In every placing that PET-MAD tried, some atom left its layer, so this interface is not abrupt."]}, "run_times": ["search of a film's placings with PET-MAD (156 atoms): 187 s on 16 vCPUs (AMD EPYC).", "r²SCAN+rVV10 relaxation of a slab, 6 runs (48 to 156 atoms): 70 to 1,940 s each on 16 vCPUs (Intel Xeon)."]}